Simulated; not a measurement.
{"formula": "Cu2MgO3", "space_group": "Pmmn", "property": "barrier to an ion's migration", "of": {"ion": "Mg", "charge": 2, "mechanism": "vacancy", "path": "the easiest that leads in all three directions"}, "method": {"name": "r²SCAN in a supercell, on paths from nudged elastic bands in the learned potential PET-OMat", "program": "The DFT code, with UPET 0.3.1 and ASE 3.30 for the paths", "known_error": ""}, "notes": ["The barrier is the least energy, above the lowest form of one isolated vacancy, at which the hops that were found join into one network in three directions. The energy to make the vacancy, its binding to other defects, and zero-point motion are left out.", "The supercell has 72 atoms and repeats every 8.0 Å, with the crystal's lattice held. The vacancy is made by removing Mg²⁺, against a uniform background charge, so no polaron goes with it.", "The potential's own figures and the size corrections come from structures that the learned potential PET-OMat relaxed and DFT didn't. The potential was trained on PBE, and has no notion of charge.", "Each energy has its own size correction, for the strain between the defect and its periodic copies, which the potential finds in a cell of 288 atoms. By a sum over point charges, the charge's interaction with its copies makes the barrier too high by about 2.5 eV divided by the static permittivity, which wasn't calculated.", "The search follows a limited number of forms and hops, and can miss a lower path.", "Fixed settings of the search for hops, unless a run says otherwise: BFGS relaxes the defect's forms to 0.015 eV/Å or for 150 steps, whichever comes first. Each hop is first relaxed halfway along, in up to 5 of the roomiest ways past the atoms in between. Only hops that may bear on a barrier, and a few more, get a band, by one of those ways. Another way gets one only if its middle lies below that band's top, so a lower way can be missed. A band starts with 5 to 9 images between its ends, and has springs of 1 eV/Å² and the improved tangent. FIRE moves it to 0.3 eV/Å or for 25 steps, and then, with its top image climbing and looser limits for the others, to 0.04 eV/Å or for 80 steps. A band that passes a resting place is split there. A top image that hasn't settled is then moved on its own, by BFGS. A hop is given up if its ends relax to other places, if over 0.12 eV/Å is left on its top image, or if an atom jumps over 2.2 Å between images. In a larger cell BFGS relaxes each form and saddle to 0.01 eV/Å or for 110 steps, with a saddle kept from moving along its unstable mode, or along its band if none is found. It counts as lost there if its fastest atom's distance to one of its 4 nearest neighbours changes by over 0.3 Å. Any band still running 120 minutes into the search is stopped, and so is any relaxation at 180 minutes.", "Fixed settings of the denser bands in PET-OMat: up to 12 hops that still have no saddle, and may decide the easiest path or the barrier that was asked for, get such bands from two starts, and keep the lower. Those have 7 to 35 images between their ends, whatever number the run has set, and springs of 5 eV/Å². FIRE moves them whole for up to 250 steps, and only then do their top images climb, by BFGS. They are given up 220 minutes into the search, and in this potential the search's other two limits on time are 180 minutes longer than usual.", "Fixed settings of DFT's correction of a hop: it takes up to 10 quasi-Newton steps, which start from the potential's force constants and move no atom over 0.2 Å. They end once the next is predicted to change the energy by under 0.02 eV, or 0.06 after the last that is allowed, and that change is added. A saddle whose first forces reach 0.15 eV/Å (rms) is also tested by a step off it, if any step is left.", "The remaining notes are on the crystal's structure and ground state.", "r²SCAN can choose the wrong magnetic order, or give one to a crystal that really has none."], "caution": "Some of these results are doubtful; see the notes after them.", "structure": {"origin_choice": 2, "cell": {"a": 4.001, "b": 9.383, "c": 3.184}, "sites": [["Cu", "4e", 0.25, 0.5868, 0.1646], ["Mg", "2a", 0.25, 0.25, 0.3815], ["O", "2b", 0.25, 0.75, 0.5233], ["O", "4e", 0.25, 0.097, 0.8897]], "relaxed_in": "r²SCAN", "starting_structure": "a measured one from the Crystallography Open Database"}, "values": {"barrier_in_all_three_directions_eV": 4.59, "hops_calculated_in_DFT": [{"between": "two Mg sites", "length_Å": 5.16, "direction": "along ⟨221⟩", "saddle_above_the_lowest_form_eV": 4.59}], "neighbours_of_the_moving_ion": {"at_the_limiting_saddle": "2 O at 1.95 Å and 2 Cu at 2.25 Å", "nearest_other_atom_there": "O at 2.34 Å", "nearest_O_there_had_they_not_moved": "1.84 Å", "nearest_O_when_it_is_on_its_lattice_site": "6 at 2.02 to 2.16 Å"}, "size_correction_in_the_barrier_eV": -0.02, "by_the_learned_potential_alone": {"barrier_in_all_three_directions_eV": 4.07, "energies_along_the_limiting_hop_without_size_correction_eV": [0.0, 0.54, 1.68, 2.77, 3.52, 4.09, 3.56, 2.79, 1.72, 0.56, 0.0], "limiting_hop_bows_by_Å": 0.2}}, "ground_state": {"method": "r²SCAN", "program": "dft", "energy_above_hull_meV_per_atom": 35, "magnetic_order": "antiferromagnetic"}, "notes_on_the_results": {"notes": ["The path also needs 1 other kind of hop, with a lower saddle, which this calculation left to the potential. The search tries no hop longer than 5.5 Å, and the 4.59 eV hop is nearly that long, so it may have missed a lower path.", "The supercell's net moment is 0.0 μB with the vacancy at rest, and 0.0 at the saddle. Each was started from one pattern of spins, and other states of the spins or orbitals, which weren't searched, could shift the barrier.", "On the potential's vacancy and saddle, r²SCAN found forces of 0.21 eV/Å (rms). Relaxing them in r²SCAN moved atoms by up to 0.11 Å. That took 1 step for the vacancy and 2 steps for the saddle.", "Of 4 candidate hops, the potential has a finished band for each. With no correction for the cell's size, it has the limiting hop's top at 4.09 eV. The lowest hops that this calculation left to the potential are one of 3.18 Å along c, with its top at 1.36 eV; one of 4.00 Å along a, at 3.88 eV; one of 5.11 Å along ⟨101⟩, at 4.44 eV.", "The easiest path, which crosses the crystal along c, takes 1.40 eV, by a calculation that rests partly on structures which only the potential relaxed.", "The potential's own barrier is rough, as any over 3 eV is, since a potential learns few cells that are so squeezed. To the potential this lattice is squeezed, with a mean pressure of 4.8 GPa, which can shift its own values. PET-OMat takes no spins as input, and learned mostly from parallel ones.", "In the supercell the potential has 1.36 eV for the saddle that limits its own easiest path, and on the same structures, with no atom moved, a second potential, MACE-MPA-0, has 1.35 eV.", "The remaining notes are on the crystal's structure and ground state.", "Without a U, the gap in r²SCAN of a compound with moments on an open d shell can be several times too narrow."]}, "run_times": {"this_property": ["The learned potential PET-OMat, relaxations and nudged elastic bands for a vacancy's hops, then single points of the smaller cell in MACE-MPA-0 (71 atoms, at least 4 paths, minima and saddles relaxed again with 287 atoms): 16 min on 16 vCPUs (AMD EPYC).", "The learned potential PET-OMat, finite-difference Hessian to precondition DFT's steps, 2 runs (71 atoms): 34 to 38 s each on 4 vCPUs (Intel Xeon).", "r²SCAN single point, 2 runs (71 atoms, 1 k-point, spin-polarised, charged cell): 46 to 55 s each on 4 vCPUs (AMD EPYC).", "r²SCAN single point, 4 runs (71 atoms, 1 k-point, spin-polarised, charged cell): 38 to 41 s each on 4 vCPUs (AMD EPYC), summing to 2.7 min.", "Together these used 4.6 vCPU-hours."]}}